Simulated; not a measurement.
{"formula": "C5H6LiN3O3", "space_group": "P2_1/c", "property": "phonon spectrum", "method": {"name": "harmonic phonons by finite displacements in r²SCAN+rVV10", "program": "The DFT code for the forces and phonopy 4.13 for the interpolation, with our own scripts for the force constants and sums", "known_error": "In our tests of r²SCAN on insulators without moments, the highest optical frequency at Γ, without any longitudinal shift, was typically 1.3% from the measured one (91 crystals) and the entropy at 298 K 1.2% (62), with nine in ten within about 6 and 4%, but one soft polar mode was 30% too low."}, "notes": ["The force constants are from frozen waves at 8 distinct wavevectors, on a superlattice that is at least 6 Å across.", "The LO–TO splitting is from Born charges and ε∞ found by perturbation theory with r²SCAN.", "The optical frequencies at Γ are without the shift of the longitudinal modes.", "The sums over the modes are given whether or not the crystal survives to each temperature, and leave out anharmonicity and thermal expansion.", "An instability between the calculated wavevectors could be missed, as could a weak one to a uniform strain.", "The Debye temperature is that of a Debye spectrum with the same mean frequency, and can lie far from the usual one, which rests on the sound waves.", "The dispersion's lines are in the reciprocal axes of the conventional cell, and run from Γ up to the wave that doubles the primitive cell. A point with * is interpolated, which is least sure for the lowest branches, and can make a real mode imaginary. At ζ = 0 the longitudinal modes have their shift for that direction. On a superlattice under 10 Å across, a low mode with * can be off by half or more, as one was in our test of HfVGe. Only the lowest and the highest modes are listed, and … stands for the rest.", "Wavevectors q are in the reciprocal axes of the conventional cell.", "The remaining notes are on the crystal's structure and ground state.", "The gap in r²SCAN+rVV10 is typically 20 to 30% too narrow, by our tests."], "caution": "Some of these results are doubtful; see the notes after them.", "structure": {"cell": {"a": 14.225, "b": 3.459, "c": 13.005, "beta": 106.45}, "sites": [["Li", "4e", 0.0669, 0.105, 0.4407], ["C", "4e", 0.1624, 0.6446, 0.1479], ["C", "4e", 0.2465, 0.5359, 0.1052], ["C", "4e", 0.2907, 0.2113, 0.4618], ["C", "4e", 0.3475, 0.5777, 0.1635], ["C", "4e", 0.3886, 0.1737, 0.5189], ["O", "4e", 0.0604, 0.5936, 0.3522], ["O", "4e", 0.078, 0.5733, 0.088], ["O", "4e", 0.1805, 0.7022, 0.7397], ["N", "4e", 0.2211, 0.1068, 0.5065], ["N", "4e", 0.376, 0.7194, 0.2635], ["N", "4e", 0.4176, 0.033, 0.618], ["H", "4e", -0.0077, 0.6268, 0.3123], ["H", "4e", 0.1014, 0.6681, 0.3046], ["H", "4e", 0.2676, 0.1725, 0.8812], ["H", "4e", 0.3218, 0.6691, 0.791], ["H", "4e", 0.4455, 0.2605, 0.4827], ["H", "4e", 0.4472, 0.8021, 0.2964]], "relaxed_in": "r²SCAN+rVV10", "starting_structure": "a measured one from the Crystallography Open Database"}, "values": {"has_imaginary_modes": null, "highest_frequency_cm-1": 3759, "optical_frequencies_at_gamma_cm-1": [41, 51, 55, 59, 68, 71, 75, 75, 78, 90, 91, 92, 95, 97, 107, 107, 114, 122, 122, 127, 127, 133, 134, 135, 140, 154, 155, 156, 158, 169, 173, 173, 177, 193, 197, 205, 206, 212, 222, 251, 252, 283, 284, 286, 288, 293, 300, 301, 308, 309, 311, 312, 318, 359, 371, 388, 389, 419, 421, 431, 439, 441, 441, 441, 442, 450, 454, 456, 456, 461, 465, 470, 473, 477, 513, 564, 566, 573, 574, 576, 576, 580, 582, 593, 596, 598, 600, 610, 611, 617, 619, 623, 627, 628, 641, 644, 656, 693, 693, 696, 702, 726, 734, 746, 748, 749, 753, 758, 759, 824, 829, 836, 838, 838, 838, 839, 839, 879, 882, 886, 888, 915, 916, 922, 922, 935, 937, 938, 943, 980, 981, 998, 998, 1054, 1055, 1058, 1062, 1118, 1119, 1121, 1129, 1182, 1184, 1185, 1191, 1265, 1265, 1268, 1269, 1292, 1293, 1294, 1301, 1347, 1348, 1349, 1354, 1410, 1414, 1419, 1422, 1459, 1470, 1471, 1481, 1494, 1498, 1499, 1502, 1554, 1556, 1556, 1557, 1574, 1578, 1583, 1585, 1595, 1597, 1631, 1632, 1635, 1637, 1639, 1643, 1651, 1653, 1655, 1696, 3108, 3112, 3117, 3128, 3132, 3132, 3135, 3135, 3186, 3186, 3186, 3186, 3296, 3297, 3329, 3333, 3522, 3524, 3524, 3527, 3737, 3737, 3751, 3755], "highest_longitudinal_frequency_at_gamma_cm-1": 3759, "frequencies_at_zone_boundary_cm-1": {"q = (1/2, 0, 0)": [20, 25, 26, 49, 55, 55, 66, 69, 70, 72, 80, 80, 82, 84, 95, 100, 101, 106, 113, 115, 120, 122, 123, 124, 128, 132, 133, 137, 145, 153, 162, 165, 168, 170, 175, 176, 194, 199, 204, 206, 211, 219, 254, 255, 284, 286, 289, 291, 293, 299, 301, 309, 309, 309, 314, 315, 357, 372, 388, 389, 420, 432, 433, 433, 437, 442, 442, 444, 450, 454, 457, 462, 462, 466, 470, 473, 477, 511, 565, 566, 573, 574, 575, 577, 580, 582, 595, 595, 597, 601, 611, 617, 618, 618, 626, 628, 629, 635, 662, 664, 695, 696, 699, 704, 726, 734, 745, 748, 749, 753, 760, 760, 824, 828, 837, 838, 838, 838, 838, 840, 879, 882, 886, 888, 914, 916, 922, 923, 934, 937, 940, 942, 980, 981, 998, 998, 1054, 1056, 1059, 1061, 1118, 1119, 1122, 1129, 1184, 1184, 1187, 1190, 1267, 1267, 1268, 1268, 1292, 1294, 1301, 1301, 1347, 1348, 1349, 1354, 1416, 1417, 1419, 1422, 1460, 1470, 1471, 1481, 1497, 1498, 1499, 1505, 1555, 1556, 1557, 1559, 1570, 1578, 1583, 1584, 1600, 1603, 1630, 1631, 1634, 1638, 1641, 1643, 1650, 1656, 1666, 1693, 3112, 3116, 3127, 3130, 3132, 3135, 3135, 3135, 3186, 3186, 3186, 3186, 3296, 3297, 3328, 3344, 3522, 3524, 3527, 3532, 3737, 3737, 3751, 3759], "q = (0, 0, 1/2)": [31, 31, 41, 41, 53, 53, 61, 61, 68, 68, 76, 76, 83, 83, 88, 88, 104, 104, 114, 114, 124, 124, 127, 127, 132, 132, 139, 139, 152, 152, 158, 158, 172, 172, 177, 177, 196, 196, 205, 205, 216, 216, 255, 255, 286, 286, 290, 290, 294, 294, 302, 302, 310, 310, 317, 317, 365, 365, 387, 387, 420, 420, 434, 434, 442, 442, 444, 444, 452, 452, 460, 460, 464, 464, 472, 472, 500, 500, 565, 565, 573, 573, 577, 577, 581, 581, 597, 597, 603, 603, 610, 610, 617, 617, 628, 628, 640, 640, 653, 653, 692, 692, 700, 700, 729, 729, 747, 747, 751, 751, 758, 758, 828, 828, 837, 837, 838, 838, 839, 839, 881, 881, 887, 887, 916, 916, 922, 922, 936, 936, 940, 940, 980, 980, 998, 998, 1056, 1056, 1058, 1058, 1118, 1118, 1125, 1125, 1183, 1183, 1188, 1188, 1266, 1266, 1269, 1269, 1291, 1291, 1298, 1298, 1349, 1349, 1352, 1352, 1412, 1412, 1421, 1421, 1466, 1466, 1476, 1476, 1496, 1496, 1501, 1501, 1554, 1554, 1556, 1556, 1579, 1579, 1583, 1583, 1597, 1597, 1630, 1630, 1637, 1637, 1642, 1642, 1653, 1653, 1694, 1694, 3113, 3113, 3126, 3126, 3132, 3132, 3135, 3135, 3186, 3186, 3186, 3186, 3296, 3296, 3336, 3336, 3522, 3522, 3527, 3527, 3737, 3737, 3753, 3753], "q = (1/2, 0, 1/2)": [34, 34, 43, 43, 52, 52, 63, 63, 68, 68, 78, 78, 84, 84, 97, 97, 103, 103, 118, 118, 120, 120, 124, 124, 131, 131, 137, 137, 145, 145, 164, 164, 169, 169, 176, 176, 195, 195, 206, 206, 214, 214, 257, 257, 286, 286, 291, 291, 298, 298, 304, 304, 309, 309, 313, 313, 366, 366, 387, 387, 424, 424, 433, 433, 439, 439, 445, 445, 452, 452, 460, 460, 464, 464, 472, 472, 496, 496, 566, 566, 573, 573, 577, 577, 581, 581, 598, 598, 600, 600, 615, 615, 617, 617, 625, 625, 628, 628, 663, 663, 696, 696, 698, 698, 729, 729, 747, 747, 751, 751, 759, 759, 826, 826, 837, 837, 838, 838, 840, 840, 881, 881, 887, 887, 915, 915, 922, 922, 938, 938, 939, 939, 980, 980, 998, 998, 1056, 1056, 1058, 1058, 1118, 1118, 1125, 1125, 1183, 1183, 1188, 1188, 1266, 1266, 1270, 1270, 1295, 1295, 1296, 1296, 1348, 1348, 1353, 1353, 1416, 1416, 1419, 1419, 1468, 1468, 1476, 1476, 1494, 1494, 1504, 1504, 1556, 1556, 1557, 1557, 1573, 1573, 1585, 1585, 1602, 1602, 1631, 1631, 1634, 1634, 1643, 1643, 1650, 1650, 1686, 1686, 3110, 3110, 3131, 3131, 3135, 3135, 3138, 3138, 3186, 3186, 3186, 3186, 3296, 3296, 3332, 3332, 3523, 3523, 3528, 3528, 3737, 3737, 3753, 3753], "q = (0, 1/2, 0)": [71, 71, 80, 80, 85, 85, 92, 92, 98, 98, 107, 107, 121, 121, 128, 128, 137, 137, 145, 145, 153, 153, 154, 154, 156, 156, 164, 164, 173, 173, 180, 180, 200, 200, 203, 203, 227, 227, 229, 229, 235, 235, 244, 244, 289, 289, 293, 293, 295, 295, 308, 308, 343, 343, 355, 355, 360, 360, 376, 376, 420, 420, 425, 425, 435, 435, 439, 439, 448, 448, 456, 456, 467, 467, 471, 471, 563, 563, 569, 569, 571, 571, 572, 572, 584, 584, 589, 589, 600, 600, 601, 601, 652, 652, 662, 662, 663, 663, 668, 668, 695, 695, 701, 701, 753, 753, 755, 755, 777, 777, 778, 778, 827, 827, 829, 829, 843, 843, 844, 844, 885, 885, 887, 887, 927, 927, 930, 930, 962, 962, 962, 962, 987, 987, 994, 994, 1055, 1055, 1057, 1057, 1116, 1116, 1124, 1124, 1182, 1182, 1185, 1185, 1263, 1263, 1267, 1267, 1282, 1282, 1285, 1285, 1344, 1344, 1353, 1353, 1405, 1405, 1408, 1408, 1462, 1462, 1469, 1469, 1492, 1492, 1497, 1497, 1553, 1553, 1555, 1555, 1570, 1570, 1575, 1575, 1606, 1606, 1613, 1613, 1616, 1616, 1621, 1621, 1635, 1635, 1641, 1641, 3089, 3089, 3091, 3091, 3132, 3132, 3134, 3134, 3186, 3186, 3186, 3186, 3304, 3304, 3306, 3306, 3521, 3521, 3522, 3522, 3742, 3742, 3742, 3742], "q = (0, 1/2, 1/2)": [73, 73, 81, 81, 81, 81, 95, 95, 102, 102, 106, 106, 117, 117, 125, 125, 141, 141, 144, 144, 153, 153, 154, 154, 155, 155, 163, 163, 173, 173, 180, 180, 200, 200, 202, 202, 228, 228, 229, 229, 236, 236, 241, 241, 290, 290, 292, 292, 298, 298, 303, 303, 347, 347, 354, 354, 359, 359, 374, 374, 421, 421, 424, 424, 437, 437, 437, 437, 449, 449, 456, 456, 468, 468, 469, 469, 565, 565, 567, 567, 572, 572, 572, 572, 584, 584, 589, 589, 600, 600, 601, 601, 653, 653, 660, 660, 663, 663, 668, 668, 697, 697, 699, 699, 753, 753, 754, 754, 777, 777, 778, 778, 828, 828, 829, 829, 843, 843, 843, 843, 885, 885, 887, 887, 928, 928, 928, 928, 962, 962, 962, 962, 987, 987, 994, 994, 1056, 1056, 1056, 1056, 1117, 1117, 1123, 1123, 1182, 1182, 1185, 1185, 1265, 1265, 1265, 1265, 1283, 1283, 1285, 1285, 1345, 1345, 1351, 1351, 1406, 1406, 1408, 1408, 1465, 1465, 1466, 1466, 1493, 1493, 1496, 1496, 1554, 1554, 1554, 1554, 1569, 1569, 1575, 1575, 1607, 1607, 1612, 1612, 1618, 1618, 1619, 1619, 1635, 1635, 1641, 1641, 3090, 3090, 3090, 3090, 3132, 3132, 3134, 3134, 3186, 3186, 3186, 3186, 3304, 3304, 3306, 3306, 3521, 3521, 3521, 3521, 3742, 3742, 3742, 3742], "q = (1/2, 1/2, 1/2)": [73, 73, 79, 79, 83, 83, 100, 100, 102, 102, 108, 108, 111, 111, 123, 123, 141, 141, 141, 141, 152, 152, 157, 157, 158, 158, 164, 164, 174, 174, 180, 180, 201, 201, 201, 201, 228, 228, 229, 229, 235, 235, 241, 241, 290, 290, 291, 291, 300, 300, 303, 303, 347, 347, 354, 354, 359, 359, 374, 374, 422, 422, 424, 424, 438, 438, 438, 438, 448, 448, 456, 456, 466, 466, 471, 471, 564, 564, 566, 566, 571, 571, 574, 574, 585, 585, 587, 587, 600, 600, 601, 601, 653, 653, 659, 659, 666, 666, 666, 666, 698, 698, 698, 698, 754, 754, 755, 755, 777, 777, 778, 778, 828, 828, 829, 829, 843, 843, 843, 843, 885, 885, 887, 887, 927, 927, 930, 930, 962, 962, 962, 962, 987, 987, 994, 994, 1056, 1056, 1056, 1056, 1117, 1117, 1123, 1123, 1183, 1183, 1184, 1184, 1265, 1265, 1265, 1265, 1283, 1283, 1284, 1284, 1346, 1346, 1351, 1351, 1407, 1407, 1407, 1407, 1465, 1465, 1466, 1466, 1493, 1493, 1496, 1496, 1554, 1554, 1554, 1554, 1570, 1570, 1574, 1574, 1607, 1607, 1611, 1611, 1618, 1618, 1619, 1619, 1635, 1635, 1641, 1641, 3090, 3090, 3090, 3090, 3132, 3132, 3134, 3134, 3186, 3186, 3186, 3186, 3304, 3304, 3306, 3306, 3521, 3521, 3522, 3522, 3741, 3741, 3741, 3741], "q = (1/2, 1/2, 0)": [75, 75, 78, 78, 83, 83, 95, 95, 100, 100, 105, 105, 114, 114, 128, 128, 137, 137, 145, 145, 152, 152, 155, 155, 159, 159, 164, 164, 173, 173, 180, 180, 200, 200, 201, 201, 226, 226, 229, 229, 235, 235, 242, 242, 289, 289, 292, 292, 296, 296, 307, 307, 343, 343, 355, 355, 359, 359, 376, 376, 420, 420, 426, 426, 434, 434, 439, 439, 449, 449, 456, 456, 465, 465, 472, 472, 564, 564, 568, 568, 571, 571, 574, 574, 585, 585, 587, 587, 599, 599, 601, 601, 652, 652, 661, 661, 664, 664, 667, 667, 695, 695, 700, 700, 753, 753, 755, 755, 777, 777, 778, 778, 827, 827, 829, 829, 843, 843, 844, 844, 885, 885, 887, 887, 926, 926, 930, 930, 961, 961, 962, 962, 987, 987, 994, 994, 1055, 1055, 1057, 1057, 1116, 1116, 1124, 1124, 1183, 1183, 1184, 1184, 1263, 1263, 1267, 1267, 1283, 1283, 1284, 1284, 1344, 1344, 1353, 1353, 1407, 1407, 1407, 1407, 1462, 1462, 1469, 1469, 1493, 1493, 1496, 1496, 1553, 1553, 1555, 1555, 1570, 1570, 1575, 1575, 1605, 1605, 1613, 1613, 1617, 1617, 1621, 1621, 1635, 1635, 1641, 1641, 3089, 3089, 3091, 3091, 3132, 3132, 3134, 3134, 3186, 3186, 3186, 3186, 3304, 3304, 3306, 3306, 3521, 3521, 3522, 3522, 3741, 3741, 3741, 3741]}, "dispersion_cm-1": {"(ζ, 0, 0)": {"ζ = 0": [0, 0, 0, 41, 51, 55, 59, 68, 71, 75, 76, 78, 90, 92, 92, 95, 97, "…", 3532, 3737, 3737, 3751, 3759], "ζ = 1/4*": [11, 16, 34, 47, 51, 57, 60, 66, 72, 73, 75, 75, 82, 90, 92, "…", 3532, 3737, 3737, 3751, 3759], "ζ = 1/2": [20, 25, 26, 49, 55, 55, 66, 69, 70, 72, 80, 80, 82, 84, 95, 100, "…", 3532, 3737, 3737, 3751, 3759]}, "(0, ζ, 0)": {"ζ = 0": [0, 0, 0, 41, 51, 55, 59, 68, 71, 75, 77, 78, 91, 92, 93, 95, 97, "…", 3527, 3737, 3737, 3751, 3755], "ζ = 1/4*": [40, 47, 62, 64, 73, 73, 83, 84, 86, 97, 100, 102, 103, 113, 113, "…", 3525, 3738, 3738, 3747, 3748], "ζ = 1/2": [71, 71, 81, 81, 85, 85, 92, 92, 98, 98, 107, 107, 121, 121, 128, 128, 137, 137, 145, 145, 153, 153, 154, 154, 156, 156, 164, 164, 173, 173, "…", 3306, 3306, 3521, 3521, 3522, 3522, 3741, 3741, 3742, 3742]}, "(0, 0, ζ)": {"ζ = 0": [0, 0, 0, 41, 53, 55, 59, 68, 71, 75, 76, 78, 90, 92, 92, 95, 97, "…", 3527, 3737, 3737, 3751, 3755], "ζ = 1/4*": [16, 23, 31, 42, 46, 56, 57, 67, 69, 75, 77, 82, 82, 87, 89, "…", 3527, 3737, 3737, 3752, 3754], "ζ = 1/2": [31, 31, 41, 41, 53, 53, 61, 61, 68, 68, 77, 77, 83, 83, 88, 88, 104, 104, 114, 114, 124, 124, 127, 127, 132, 132, 139, 139, 152, 152, "…", 3336, 3336, 3522, 3522, 3527, 3527, 3737, 3737, 3753, 3753]}}, "density_of_states": {"bin_width_cm-1": 200, "percent_of_modes": [17, 11, 14, 10, 11, 6, 6, 10, 5, 0, 0, 0, 0, 0, 0, 6, 2, 2, 2]}, "mean_frequency_cm-1": 1028, "mean_frequency_by_element_cm-1": {"Li": 387, "C": 907, "O": 455, "N": 695, "H": 1689}, "debye_temperature_of_the_mean_frequency_K": 1973, "widest_gap_cm-1": 1393, "branch_groups": [{"branches": 44, "range_cm-1": [0, 258], "kinetic_energy_percent": {"O": 44, "N": 24, "C": 23}}, {"branches": 16, "range_cm-1": [283, 389], "kinetic_energy_percent": {"Li": 36, "O": 21, "C": 20, "N": 15}}, {"branches": 40, "range_cm-1": [416, 675], "kinetic_energy_percent": {"H": 31, "C": 22, "N": 20, "O": 14, "Li": 12}}, {"branches": 4, "range_cm-1": [692, 704], "kinetic_energy_percent": {"N": 46, "C": 29, "H": 12, "O": 12}}, {"branches": 8, "range_cm-1": [726, 779], "kinetic_energy_percent": {"H": 49, "C": 37, "N": 10}}, {"branches": 8, "range_cm-1": [824, 844], "kinetic_energy_percent": {"C": 53, "O": 26, "N": 12}}, {"branches": 4, "range_cm-1": [879, 888], "kinetic_energy_percent": {"H": 77, "C": 22}}, {"branches": 8, "range_cm-1": [914, 962], "kinetic_energy_percent": {"H": 49, "C": 28, "N": 17}}, {"branches": 2, "range_cm-1": [980, 987], "kinetic_energy_percent": {"H": 70, "C": 30}}, {"branches": 2, "range_cm-1": [994, 998], "kinetic_energy_percent": {"H": 71, "C": 28}}, {"branches": 4, "range_cm-1": [1054, 1062], "kinetic_energy_percent": {"H": 36, "N": 32, "C": 30}}, {"branches": 4, "range_cm-1": [1116, 1129], "kinetic_energy_percent": {"H": 48, "C": 32, "N": 20}}, {"branches": 4, "range_cm-1": [1182, 1191], "kinetic_energy_percent": {"C": 53, "H": 23, "O": 13, "N": 11}}, {"branches": 4, "range_cm-1": [1263, 1270], "kinetic_energy_percent": {"H": 42, "C": 33, "N": 18}}, {"branches": 4, "range_cm-1": [1282, 1302], "kinetic_energy_percent": {"C": 53, "N": 32, "H": 13}}, {"branches": 4, "range_cm-1": [1344, 1357], "kinetic_energy_percent": {"H": 44, "C": 32, "N": 19}}, {"branches": 4, "range_cm-1": [1405, 1422], "kinetic_energy_percent": {"C": 64, "O": 22, "H": 10}}, {"branches": 4, "range_cm-1": [1459, 1481], "kinetic_energy_percent": {"C": 45, "H": 32, "N": 21}}, {"branches": 4, "range_cm-1": [1491, 1505], "kinetic_energy_percent": {"C": 58, "H": 32}}, {"branches": 4, "range_cm-1": [1553, 1559], "kinetic_energy_percent": {"C": 55, "N": 34, "H": 11}}, {"branches": 4, "range_cm-1": [1567, 1585], "kinetic_energy_percent": {"C": 55, "H": 27, "N": 10}}, {"branches": 12, "range_cm-1": [1595, 1696], "kinetic_energy_percent": {"H": 48, "C": 35}}, {"branches": 8, "range_cm-1": [3089, 3152], "kinetic_energy_percent": {"H": 93}}, {"branches": 4, "range_cm-1": [3186, 3186], "kinetic_energy_percent": {"H": 91}}, {"branches": 4, "range_cm-1": [3296, 3350], "kinetic_energy_percent": {"H": 95}}, {"branches": 4, "range_cm-1": [3521, 3532], "kinetic_energy_percent": {"H": 91}}, {"branches": 4, "range_cm-1": [3737, 3759], "kinetic_energy_percent": {"H": 94}}], "zero_point_energy_meV_per_atom": 191.2, "vibrational_free_energy_meV_per_atom": {"50 K": 191, "100 K": 190, "200 K": 185, "298 K": 176, "600 K": 127, "1000 K": 22}, "vibrational_entropy_J_per_K_mol_atoms": {"50 K": 0.9, "100 K": 3.0, "200 K": 7.0, "298 K": 10.7, "600 K": 20.3, "1000 K": 29.7}, "isochoric_heat_capacity_J_per_K_mol_atoms": {"50 K": 1.9, "100 K": 4.2, "200 K": 7.8, "298 K": 10.7, "600 K": 16.6, "1000 K": 20.1}, "isochoric_specific_heat_at_298_K_J_per_g_K": 1.18, "mean_on_site_force_constant_N_per_m": {"Li": 68, "C": 811, "O": 461, "N": 692, "H": 250}, "rms_displacement_along_one_axis_at_298_K_Å": null, "rms_displacement_along_one_axis_at_0_K_Å": null, "rms_displacement_by_axis_at_298_K_Å": null}, "ground_state": {"method": "r²SCAN+rVV10", "program": "dft", "energy_above_hull_meV_per_atom": 141, "magnetic_order": "none"}, "notes_on_the_results": {"notes": ["The mode of 20 cm⁻¹ at q = (1/2, 0, 0) is within the calculation's noise of zero, and so might be imaginary.", "The zone's boundary is listed only where a wave doubles the cell. The softest mode there has 50% of its kinetic energy on O, 26% on C and 14% on N, and moves the atoms mostly along b.", "A mode at Γ or on the zone's boundary is too soft, beside the calculation's noise, to be sure of its frequency or that it's real, so the displacements are unsettled and may be far off, and the sums at 50 to 200 K are less sure than the rest.", "The remaining notes are on the crystal's structure and ground state.", "Its volume ends 6% smaller than in the measured structure from which it began. The calculation leaves out thermal and zero-point expansion."]}, "run_times": {"this_property": ["r²SCAN+rVV10 single point, 487 runs: from 18 s (72 atoms, 32 k-points) to 2.6 min (144 atoms, 16 k-points) on 16 vCPUs (Intel Xeon), summing to 5.6 h.", "r²SCAN DFPT permittivity and Born charges with their ground state (72 atoms, 28 k-points, further k-points of its own for the field's response): 57 s on 16 vCPUs (Intel Xeon).", "phonopy, phonon spectrum and thermal properties from given force constants (72 atoms): 25 s on 4 vCPUs (AMD EPYC).", "phonopy, phonon density of states from given force constants (72 atoms): 7 s on 4 vCPUs (AMD EPYC).", "phonopy, phonon dispersion from given force constants (72 atoms): 4 s on 4 vCPUs (AMD EPYC).", "Together these used 90 vCPU-hours."]}}